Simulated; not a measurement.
{"formula": "Lu6UO12", "space_group": "R-3", "property": "lattice thermal conductivity", "of": {"temperature_K": 600}, "method": {"name": "the phonons' Boltzmann equation with three-phonon, four-phonon and isotope scattering, and wave-like tunnelling between branches, on forces from r²SCAN", "program": "The DFT code, phono3py 4.13 and FourPhonon 1.3, with our own scripts for the force constants", "known_error": "In our test of r²SCAN near 300 K on 7 crystals with such strongly damped phonons, it was typically a factor of 1.4 from the measured value, and mostly too low."}, "notes": ["The crystal is taken as perfectly ordered, and any mixing of its elements on one kind of site, as in a solid solution, would usually lower the conductivity, and greatly if their masses differ widely.", "The conductivity is a mean over directions, for the perfect lattice as it is at 0 K, whether or not that survives to this temperature.", "The force constants were fitted to the forces in 74 randomly displaced supercells, with Born charges found by perturbation theory with r²SCAN.", "The strongest bonds set the cubic forces' share, which says little of a loosely held atom.", "The carriers' medians are weighted by the heat that each mode carries, and that of the free path needn't be the product of the other two. These medians follow whichever modes still carry the heat, so more scattering can raise them.", "Branches are counted from the lowest at each wavevector.", "The phonons' mesh has 375 wavevectors, and a listed mode's share of the heat is that of all its equivalent wavevectors together. The modes nearest Γ also stand for the longer waves that the mesh misses, so their shares, and those of the lowest frequencies, depend on the mesh. The four-phonon rates are sampled at random, so the lifetime and share of a mode that is scattered mostly that way can be far off.", "Tunnelling between branches is in the conductivity, and is left out of the shares of the heat and of the medians.", "Wavevectors q are in the reciprocal axes of the conventional cell. After ≡ comes the shortest equivalent one.", "The vibrations are calculated without spin–orbit coupling, which can shift them with such heavy atoms.", "The remaining notes are on the crystal's structure and ground state.", "Where empty 5f levels set the gap, that in r²SCAN can be far narrower than a hybrid functional's, and we haven't tested it against measurement.", "With spin–orbit coupling a gap in r²SCAN is usually too narrow, so it needn't be nearer the real one than the gap without."], "caution": "Some of these results are doubtful; see the notes after them.", "values": {"conductivity_W_per_m_K": 2.7, "conductivity_by_axis_W_per_m_K": {"a": 2.4, "b": 2.4, "c": 3.2}, "isotopically_pure_conductivity_W_per_m_K": 2.7, "conductivity_in_100_nm_grains_W_per_m_K": 2.1, "conductivity_by_axis_within_one_100_nm_grain_W_per_m_K": {"a": 1.9, "b": 1.9, "c": 2.4}, "frequency_below_which_heat_is_carried_in_100_nm_grains_cm-1": {"50%": 54, "90%": 258}, "percent_of_heat_by_the_lowest_three_branches_in_100_nm_grains": 69, "lattice_thermal_diffusivity_mm2_per_s": 0.92, "isochoric_heat_capacity_MJ_per_m3_K": 2.92, "heat_carriers": {"median_free_path_nm": 34, "median_speed_km_per_s": 2.6, "median_lifetime_ps": 10, "percent_of_heat_capacity_that_carries_half_the_heat": 0.37}, "frequency_below_which_heat_is_carried_cm-1": {"50%": 42, "90%": 156}, "percent_of_heat_by_frequency_cm-1": {"0 to 50": 61, "50 to 100": 22, "100 to 150": 7, "150 to 200": 2, "200 to 250": 1, "250 to 300": 1, "300 to 350": 1, "350 to 400": 1, "over 400": 4}, "percent_of_heat_by_branch": {"1": 22, "2": 36, "3": 20, "4": 2, "5": 2, "6": 1, "7 to 57": 18}, "modes_that_carry_the_most_heat": [{"branch": 2, "at": "q = (1/5, 0, 0)", "equivalent_wavevectors": 6, "frequency_cm-1": 21, "speed_km_per_s": 2.9, "lifetime_ps": 56, "percent_of_heat": 10.8}, {"branch": 3, "at": "q = (1/5, 0, 0)", "equivalent_wavevectors": 6, "frequency_cm-1": 38, "speed_km_per_s": 4.7, "lifetime_ps": 11, "percent_of_heat": 5.4}, {"branch": 3, "at": "q = (0, 1/5, 1/5)", "equivalent_wavevectors": 6, "frequency_cm-1": 55, "speed_km_per_s": 4.7, "lifetime_ps": 10, "percent_of_heat": 4.5}, {"branch": 2, "at": "q = (1/5, 0, 1/5)", "equivalent_wavevectors": 6, "frequency_cm-1": 31, "speed_km_per_s": 2.8, "lifetime_ps": 29, "percent_of_heat": 4.4}, {"branch": 1, "at": "q = (1/5, 0, 0)", "equivalent_wavevectors": 6, "frequency_cm-1": 18, "speed_km_per_s": 2.5, "lifetime_ps": 28, "percent_of_heat": 4.1}, {"branch": 3, "at": "q = (1/5, 0, 1/5)", "equivalent_wavevectors": 6, "frequency_cm-1": 49, "speed_km_per_s": 4.2, "lifetime_ps": 8.8, "percent_of_heat": 3.1}, {"branch": 3, "at": "q = (0, 0, 1/5)", "equivalent_wavevectors": 2, "frequency_cm-1": 38, "speed_km_per_s": 5.1, "lifetime_ps": 15, "percent_of_heat": 3.0}, {"branch": 1, "at": "q = (0, 0, 1/5)", "equivalent_wavevectors": 2, "frequency_cm-1": 20, "speed_km_per_s": 2.7, "lifetime_ps": 52, "percent_of_heat": 2.9}], "heat_capacity_weighted_anharmonic_linewidth_percent_of_frequency": 4.7, "cubic_forces_at_classical_thermal_displacements_percent_of_harmonic": 19, "four_phonon_percent_of_heat_carrying_phonons_scattering": 22, "tunnelling_percent_of_conductivity": 24}, "structure": {"cell": {"a": 9.786, "c": 9.169}, "sites": [["Lu", "18f", 0.0348, 0.2495, 0.6399], ["U", "3a", 0, 0, 0], ["O", "18f", 0.0281, 0.2178, 0.3955], ["O", "18f", 0.0312, 0.1966, 0.884]], "relaxed_in": "r²SCAN", "starting_structure": "a calculated one from the Materials Project"}, "ground_state": {"method": "r²SCAN", "program": "dft", "energy_above_hull_meV_per_atom": 0, "magnetic_order": "none"}, "notes_on_the_results": {"notes": ["The conductivity would be 24% higher without four-phonon scattering, and unchanged in the relaxation-time approximation.", "Our own correction for the longest sound waves, which phono3py's mesh samples poorly, gives 14% of the conductivity.", "The grains' walls are taken to scatter every phonon. The conductivity in grains includes 0.63 W/(m K) of tunnelling, which was calculated again with the walls' scattering added to the modes' widths. The values by axis within one grain include tunnelling.", "Tunnelling isn't calculated again for the mean values without four-phonon scattering and with one isotope of each element, but is held at 0.64 W/(m K).", "By the fitted force constants, the lowest optical mode at Γ is 85 cm⁻¹, with 93% of its kinetic energy on Lu; and the lowest mode of the waves that double the cell, at q = (0, 1/2, 1) ≡ (1/2, 1/2, 0), is 42 cm⁻¹, with 85% of its kinetic energy on Lu and 15% on O. A mode can be low because its atoms are heavy, so these shares needn't show which atom is held most loosely.", "At 600 K its phonons are strongly damped. Heat then also shifts their frequencies, which is left out, and can change the value by a third or more.", "A separate calculation of its harmonic spectrum, by frozen waves, found no imaginary mode at its own wavevectors."]}, "run_times": {"this_property": ["Drawing of randomly displaced supercells: 3 s on 4 vCPUs (Intel Xeon).", "r²SCAN single point, 52 runs: from 9 s (57 atoms, 2×2×2 k-mesh) to 90 s (95 atoms, 6 k-points) on 16 vCPUs, summing to 28 min.", "r²SCAN single point, 3 runs (95 atoms): from 4 s (2×2×2 k-mesh) to 5 s (16 k-points) on one H100 GPU, summing to 13 s.", "r²SCAN single point, 23 runs: from 27 s (57 atoms, 2×2×2 k-mesh) to 5.5 min (95 atoms, 4 k-points) on 4 vCPUs, summing to 33 min.", "r²SCAN DFPT permittivity and Born charges with their ground state (19 atoms, 81 k-points, 200-point k-mesh for the field's response in a reduced basis): 5.2 min on 16 vCPUs (AMD EPYC).", "phono3py and FourPhonon, phonon Boltzmann transport with three-phonon scattering and randomly sampled four-phonon processes, after a fit of force constants to given forces (19 atoms, 375 three-phonon q-points): 3.1 min on 16 vCPUs (AMD EPYC).", "Together these used 12 vCPU-hours and 13 s of an H100."]}}